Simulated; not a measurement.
{"formula": "Cu3AsS4", "space_group": "I-42m", "property": "point defect", "of": {"defect": "Mn on Cu's site", "site": ["Cu", "4d", 0, 0.5, 0.25]}, "method": {"name": "r²SCAN supercell at one k-point, searched from several starting structures in PBEsol, corrected for its size, and set against HSE06's band edges", "program": "VASP 6.6.1, with our DFT code for the band edges and the permittivity, and pydefect 0.10.1 for the correction", "known_error": "Twenty-nine levels of Ti to Cu, nearly all in tetrahedral semiconductors, were 0.2 eV from measured ones on average, but both in gaps of over 3.5 eV were 0.8 too high; formation energies were 0.5 eV off for Schottky and Frenkel pairs, nearly all in halides, and a like calculation of neutral oxygen vacancies was 0.8 eV off; those tests had no host whose gap r²SCAN closes."}, "notes": ["Charges from +4 to 0 were calculated, in a supercell of 48 atoms whose images lie 9.8 Å apart. There, at one mean-value k-point, away from Γ, VASP relaxed 22 defect structures with PBEsol, and then, with r²SCAN, the best at each charge that the defect held. A relaxation stops, often at its first step in the second functional, once it is predicted to gain under 4 meV more in the first or 8 meV in the second, and that gain is counted. One that runs out of steps may have up to 50 meV left. The size correction (after Kumagai and Oba) uses a static permittivity of 15.9 to 16.4 by axis, from our DFT code's perturbation theory with r²SCAN. That functional gives this crystal next to no gap, so the permittivity is a rough one, from a coarse k-mesh that avoids the points of high symmetry. Of two sites it is on the one that is lowest at a charge of +4, by 0.08 eV in PBEsol. Its other charges were started only there, and on another site its levels may differ.", "Only the nearest neighbours are listed, so longer bonds may be left out.", "The remaining notes are on the crystal's structure and ground state.", "r²SCAN puts Cu's and Ag's filled d levels too high, so such a compound's gap is typically 0.6 to 1.1 eV too narrow, and can close."], "caution": "Some of these results are doubtful; see the notes after them.", "structure": {"cell": {"a": 5.259, "c": 10.481}, "sites": [["Cu", "2a", 0, 0, 0], ["Cu", "4d", 0, 0.5, 0.25], ["As", "2b", 0, 0, 0.5], ["S", "8i", 0.2531, 0.2531, 0.1258]], "relaxed_in": "r²SCAN", "starting_structure": "a calculated one from the Materials Cloud three-dimensional crystals database, as copied in the data set Massive Atomic Diversity"}, "values": {"host_band_gap_eV": 0.73, "stable_charges": [0], "further_charges_may_be_stable": true, "transition_levels": [], "formation_energy_with_fermi_level_at_valence_band_top_eV": {"0": 2.04}, "formation_energy_with_fermi_level_in_mid_gap_eV": 2.04, "growth_for_these_energies": {"favours_the_defect": "most", "chemical_potentials_from_elements_at_0_K_eV": {"Mn": -2.47, "Cu": -0.58}, "in_equilibrium_with": ["the phases into which the crystal would decompose, in its place", "solid Cu₉As₄S₁₂ (structure by analogy)", "solid CuMn₂S₄ (structure by analogy)"]}}, "ground_state": {"method": "r²SCAN", "program": "our DFT code", "energy_above_hull_meV_per_atom": 22, "magnetic_order": "none"}, "notes_on_the_results": {"notes": ["Aligned by the mean electrostatic potential, HSE06's valence-band top lies 0.61 eV below r²SCAN's, and its conduction-band bottom 0.10 eV above r²SCAN's, whose gap is 0.01 eV with the supercell's settings. Since its bands meet or nearly do, r²SCAN's edges needn't be the same states as HSE06's, so whatever rests on them is rough. Unless it is said below, a deep level stays put while those edges move, so its depth changes by that edge's shift.", "The defect is neutral at every Fermi level, with no level in the gap.", "At a charge of 0, it has 4 S at 2.07 to 2.10 Å, where Cu had 4 S at 2.27 Å.", "These energies put the crystal 22 meV per atom above its competing phases of other formulas, which is within the functional's error, so it is taken as level with them, which narrows the chemical potentials' range or fixes them.", "Where Mn has a partly filled d or f shell, its levels are less sure, since r²SCAN misplaces such a shell. No run was made at a negative charge, since the search stops where PBEsol shows no level of the defect's own for more electrons, so such a state isn't ruled out."]}, "run_times": {"this_property": ["Our DFT code, r²SCAN single point, 2 runs (8 atoms): 7 s (75 k-points) and 11 s (245 k-points) on 4 vCPUs (AMD EPYC).", "Our DFT code, r²SCAN single point with band energies, 3 runs (8 atoms, 147 k-points): from 12 s (bands at 4 k-points) to 22 s (bands at 90 k-points) on 4 vCPUs (AMD EPYC), summing to 47 s.", "Our DFT code, r²SCAN single point with band energies (8 atoms, 147 k-points, bands at 463 k-points): 17 s on 16 vCPUs (AMD EPYC).", "Our DFT code, HSE06 single point with band energies, 2 runs (8 atoms, 5×5×5 k-mesh): 54 s (bands at 3 k-points) and 58 s (bands at 4 k-points) on 16 vCPUs (AMD EPYC).", "Our DFT code, HSE06 single point (8 atoms, 5×5×5 k-mesh): 28 s on 16 vCPUs (AMD EPYC).", "Our DFT code, r²SCAN DFPT permittivity and Born charges with their ground state (8 atoms, 75 k-points): 3.4 min on 4 vCPUs (AMD EPYC).", "Our DFT code, r²SCAN DFPT Γ-point phonons with their ground state (8 atoms, 75 k-points): 24 min on 4 vCPUs (AMD EPYC).", "pydefect, finite-size charge corrections, 15 runs: 2 to 3 s each on 4 vCPUs, summing to 34 s.", "Its runs, timed or not, include those on the perfect crystal, and any on an element, but not those behind its hull of competing phases."]}}